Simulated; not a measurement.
{"formula": "CrMn3Co4", "space_group": "I4/mmm", "property": "magnetocrystalline anisotropy and orbital moments", "method": {"name": "r²SCAN with spin–orbit coupling, in the projected form, by second variation, summed by tetrahedra, without the spins' canting", "program": "dft", "known_error": "On 20 ferromagnetic metals in our tests, given their measured structures and orders, it had the measured easy direction for 16 and the anisotropy constant within a factor of two for 10, but another order can reverse its sign. r²SCAN has no unique form for spins that can tilt. On 60 random magnets with small cells, in the DFT code but with smearing, older PAW data and coarser k-meshes, the spin–orbit part in its multicollinear form, which we trust less, differed from the projected form's by a median of 21%, and had the other sign for 6."}, "notes": ["These values belong to the calculated collinear order, which may well not be the real one, and another order would have others.", "The anisotropy is for 0 K, and includes the dipolar energy. We haven't tested the orbital moments against measurements.", "The remaining notes are on the crystal's structure and ground state.", "r²SCAN puts the magnetic metals Cr, Fe and Co too low in energy beside many of their compounds, so one that has been made can seem unstable, most of all where that element is among its competing phases.", "r²SCAN can give a metal moments that are too large, or that the real one lacks, and can choose the wrong order.", "r²SCAN's large moments on Mn made several metals' volumes over 5% too large in our tests."], "values": {"anisotropy_constant_MJ_per_m3": -0.11, "anisotropy_energy_meV_per_magnetic_atom": -0.0085, "easy_plane_at_right_angles_to": "c", "direction_is_clear_of_the_k_point_error": true, "field_that_turns_it_out_of_the_plane_T": 0.18, "spin_magnetisation_T": 1.58, "orbital_moments_μB": {"spins along c": {"Cr": -0.007, "Mn1": 0.013, "Mn2": 0.012, "Co": 0.054}, "spins along a": {"Cr": -0.012, "Mn1": 0.013, "Mn2": 0.014, "Co": 0.05}}}, "structure": {"cell": {"a": 4.043, "c": 11.613}, "sites": [["Cr", "2a", 0, 0, 0], ["Mn", "2b", 0, 0, 0.5], ["Mn", "4e", 0, 0, 0.2512], ["Co", "8g", 0, 0.5, 0.1233]], "relaxed_in": "r²SCAN", "starting_structure": "a calculated one from the Alexandria database"}, "ground_state": {"method": "r²SCAN", "program": "dft", "energy_above_hull_meV_per_atom": 95, "magnetic_order": "ferrimagnetic"}, "notes_on_the_results": {"notes": ["In the calculated order, spins are opposed in all of the Co–Cr pairs at 2.48 Å and in none of the Co–Mn1 pairs at 2.48 Å. An element's sites are numbered as they come in the structure. The real crystal's pattern can be another.", "Spin–orbit coupling is added to the collinear state by second variation. In r²SCAN the spin moments within atomic spheres are Cr −2.45, Mn1 3.18, Mn2 3.33, Co 1.55 μB. The magnetic atoms are taken to be those of Cr, Mn1, Mn2 and Co.", "The spins lie in the plane at right angles to c. Along c they cost 0.0085 meV per magnetic atom more, so K = −0.115 MJ/m³, to within about 0.028 from the k-points and how they are summed.", "In meV per magnetic atom, the energy along a less that along c is made of −0.0057 from spin–orbit coupling in second variation with smearing, +0.0041 from removing the smearing and −0.0070 from the dipolar fields between the atoms (without a sample's shape). Half the change in each element's spin–orbit energy is Cr −0.0015, Mn −0.0038, Co −0.0010. That splits what two elements cause together equally between them, and would add up to the first part if second order were exact. The shares leave out what removing the smearing adds, so they are at best a rough guide to which element causes the anisotropy.", "Orbital moments are means over a site's atoms, projected on orthogonalised (Löwdin) atomic orbitals, in second variation, and positive where parallel to the atom's spin.", "As a magnet it has no easy axis, and so no magnetic hardness.", "The dipolar part is summed over the spin density of the run without spin–orbit coupling. It leaves out each atom's field on itself, taking an atom to be all the points that lie nearest to it. With touching spheres as the atoms, it would be −0.0069 meV per magnetic atom, in place of −0.0070.", "In its projected form, r²SCAN sees the spin density only along the direction that is being tested, so a tilt of the spins away from that direction has no exchange field. Symmetry lets the spins cant when they lie along some of these directions. The projected form leaves out the energy of that canting, which can exceed the whole anisotropy, and reverse its sign.", "The finest k-mesh has 4,096 points. The directions' energies are summed on it by tetrahedra, which have no smearing but converge more slowly with the k-mesh. The density, the spin and orbital moments and the elements' shares have a Gaussian smearing of 0.1 eV. The PAW data and the cutoff, of 561 eV, are the defaults of the DFT code."]}, "run_times": {"this_property": ["r²SCAN single point (8 atoms, 512 k-points, spin-polarised): 41 s on 4 vCPUs (Intel Xeon).", "NumPy and SciPy, dipolar sum over the spin density: 5 s on 4 vCPUs (Intel Xeon).", "r²SCAN single point with force-theorem magnetic anisotropy, continued from the converged state, 2 runs (8 atoms, 512 k-points, spin-polarised): 1.8 min and 6.2 min (4,096-point k-mesh for the non-self-consistent bands) on 4 vCPUs (Intel Xeon).", "Together these used 35 vCPU-minutes."]}}